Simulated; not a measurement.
{"formula": "C8H6N2O3", "space_group": "P2_1/c", "property": "Bader charges", "method": {"name": "r²SCAN+rVV10, with Bader's analysis of the density", "program": "our DFT code", "known_error": "In our tests on over 100 crystals, our DFT code's and VASP's mean charges of an element differed by 0.01 e in the median, and by about 0.3 e at most, in perchlorates, where our DFT code's match a calculation with all the electrons."}, "notes": ["Sites are numbered by element in the order of the structure's list, and are given only where an element's atoms differ by 0.05 e or more.", "A Bader charge is not an oxidation state: in a salt it's usually smaller, and in an alloy it also counts how the atoms share the space.", "Our own script averages the atoms' charges, and gives any maximum of the density on a bond between two like atoms of a non-metal or metalloid to those atoms.", "The remaining notes are on the crystal's structure and ground state.", "In a crystal of molecules, the gap in r²SCAN+rVV10 was typically 35 to 45% narrower than by G₀W₀ in our tests."], "values": {"mean_charges_e": {"C": 0.37, "H": 0.34, "O": -1.05, "N": -0.94}, "charges_of_unlike_sites_e": {"C1": 1.48, "C2": 0.65, "C3": 0.33, "C4": 0.0, "C5": 0.03, "C6": 0.0, "C7": 0.01, "C8": 0.5, "H1": 0.65, "H2": 0.53, "H3": 0.09, "H4": 0.09, "H5": 0.59, "H6": 0.09, "O1": -1.25, "O2": -0.73, "O3": -1.18, "N1": -0.54, "N2": -1.34}, "mean_basin_volumes_Å3": {"C": 8.7, "H": 4.2, "O": 16.4, "N": 13.6}}, "structure": {"cell": {"a": 7.073, "b": 7.105, "c": 13.698, "beta": 92.87}, "sites": [["C", "4e", 0.115, 0.2123, 0.4328], ["C", "4e", 0.1609, 0.0951, 0.8999], ["C", "4e", 0.2436, 0.1231, 0.0623], ["C", "4e", 0.2402, 0.5056, 0.4843], ["C", "4e", 0.3135, 0.0743, 0.1545], ["C", "4e", 0.3072, 0.6881, 0.4983], ["C", "4e", 0.3809, 0.6085, 0.6686], ["C", "4e", 0.3776, 0.7376, 0.5918], ["H", "4e", 0.0752, 0.6466, 0.2254], ["H", "4e", 0.1049, 0.106, 0.5729], ["H", "4e", 0.3111, 0.1717, 0.2153], ["H", "4e", 0.3032, 0.7114, 0.9386], ["H", "4e", 0.3937, 0.4986, 0.063], ["H", "4e", 0.4333, 0.6526, 0.7405], ["O", "4e", 0.0346, 0.0865, 0.3842], ["O", "4e", 0.1365, 0.633, 0.2918], ["O", "4e", 0.4481, 0.5857, 0.1113], ["N", "4e", 0.1097, 0.0502, 0.8114], ["N", "4e", 0.1707, 0.2013, 0.5295]], "relaxed_in": "r²SCAN+rVV10", "starting_structure": "a measured one from the Crystallography Open Database"}, "ground_state": {"method": "r²SCAN+rVV10", "program": "our DFT code", "energy_above_hull_meV_per_atom": 302, "magnetic_order": "none"}, "notes_on_the_results": {"notes": ["The remaining notes are on the crystal's structure and ground state.", "Its volume ends 7% smaller than in the measured structure from which it began. The calculation leaves out thermal and zero-point expansion."]}, "run_times": {"this_property": ["Our DFT code, r²SCAN+rVV10 single point with Bader charges (76 atoms, 64 k-points): 66 s on 16 vCPUs (Intel Xeon)."]}}